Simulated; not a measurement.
{"formula": "Sr4CoTaO8", "space_group": "Cmmm", "property": "refractive index and optical absorption", "method": {"name": "r²SCAN+U by independent particles, moved to HSE06's gap, without excitons, local fields, phonons or spin–orbit coupling", "program": "dft"}, "notes": ["The onsets share the error of HSE06's gap. In our tests on eight compounds of Cr, Fe, Co or Ni without moments, HSE06's gap was always wider than the measured one, by 0.5 to 2.3 eV, about as much as it lay above plain r²SCAN's.", "Coordinates of k are in the reciprocal axes of the conventional cell.", "The remaining notes are on the crystal's structure and ground state.", "In a compound of low-spin Fe, Co or Ni without moments, the gap in r²SCAN+U can be too wide as well as too narrow."], "caution": "Some of these results are doubtful; see the notes after them.", "values": {"refractive_index_at_long_wavelengths": 2.01, "electronic_permittivity": 4.06, "refractive_index_at_589_nm": 2.06, "refractive_index_at_589_nm_by_polarisation": {"along a": 2.05, "along b": 2.09, "along c": 2.05}, "birefringence_at_long_wavelengths": 0.029, "birefringence_at_589_nm": 0.037, "abbe_number": 30, "onset_of_direct_absorption_at_1_per_μm_eV": 4.37, "onset_above_band_gap_eV": 0.56, "onset_of_direct_absorption_at_10_per_μm_eV": 4.79, "direct_absorption_at_589_nm_per_μm": 0, "efficiency_of_an_ideal_solar_cell_0.5_μm_thick_by_direct_absorption_percent": 0.0}, "structure": {"cell": {"a": 5.462, "b": 12.661, "c": 5.445}, "sites": [["Sr", "4i", 0, 0.3514, 0], ["Sr", "4j", 0, 0.1443, 0.5], ["Co", "2a", 0, 0, 0], ["Ta", "2c", 0.5, 0, 0.5], ["O", "4i", 0, 0.1575, 0], ["O", "4j", 0, 0.3403, 0.5], ["O", "8o", 0.2468, 0, 0.247]], "relaxed_in": "r²SCAN+U (U = 2.3 eV on Co)", "starting_structure": "a calculated one, made by putting other elements into a structure from the Materials Project or the Crystallography Open Database and relaxing it with the learned potential PET-OMat"}, "ground_state": {"method": "r²SCAN+U", "program": "dft", "energy_above_hull_meV_per_atom": 0, "magnetic_order": "none"}, "notes_on_the_results": {"notes": ["The shift to HSE06's gap, of 1.36 eV, is probably set by d or f levels. It would then be false for the other transitions, and this spectrum far from the real one.", "Every transition is moved up by 1.36 eV, which makes the least direct gap 3.80 eV, as in HSE06. That is also its band gap.", "The transition across r²SCAN+U's least direct gap, at the zone-boundary point k = (0, 1, 0), is forbidden or nearly so: its Kane energy 2|p|²/m is under 0.01 eV. The first transition at that point whose mean Kane energy is 1 eV or more lies 1.66 eV higher.", "Direct absorption that is under 1 per μm, but can still matter in a thick piece, begins at the least direct gap of 3.80 eV.", "Some polarisation reaches 1 per μm at 4.34 eV, and at 4.64 eV all of them do, a spread of 0.30 eV. By axis, it is first reached at 4.35 eV along a, 4.64 eV along b and 4.34 eV along c.", "Up to 11 eV, the mean ε₂, smoothed by 0.1 eV, has peaks of 3.4 at 5.3 eV, 6.2 at 6.7 eV and 5.7 at 7.8 eV.", "If this gap lies between the filled and the empty d levels of Co, HSE06 may overstate it, since in pyrite it sets such levels over 1 eV farther apart than GW does (Zhang and Jiang, 2021, Front. Chem. 9, 747972). The onsets would then be too high, and the index too low."], "on_the_method": {"known_error": "In our test on pyrite, in which so large a shift was set by d levels, this method put the edge of absorption over 1 eV too high."}}, "run_times": {"this_property": ["HSE06 single point with band energies (14 atoms, 75 k-points, bands at 5 k-points): 21 s on 16 vCPUs (AMD EPYC).", "r²SCAN+U single point with independent-particle optics (14 atoms, 200 k-points, 100-point k-mesh for the optics, 131 bands, k·p interpolation between the k-points): 76 s on 4 vCPUs (AMD EPYC).", "r²SCAN+U single point with independent-particle optics (14 atoms, 200 k-points, 1 k-point for the optics, 51 empty bands): 28 s on 4 vCPUs (AMD EPYC).", "Together these used 13 vCPU-minutes."]}}